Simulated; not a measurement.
{"reaction": "[BiCl(H₂O)₇]²⁺ + Cl⁻ ⇌ [BiCl₂(H₂O)₆]⁺ + H₂O", "what": "Binding of Cl⁻, to give Bi(III) with 2 × chloride, at a net charge of +1", "ligand": {"name": "chloride", "as_a_neutral_molecule": "HCl", "SMILES_without_its_movable_protons,_and_with_its_donors_numbered": "[Cl-:1]"}, "about": "An equilibrium in water at 25 °C and infinite dilution, of the sort that decides what wet etches, cleans and polishes dissolve and keep in solution. A complex here has one central atom, and is given in its lowest form found, with whatever number of bound waters that has. Ions and ligands are crossed to fill series, so many of these species would really precipitate, polymerise or react further, or form too slowly to be seen, and none of that is considered.", "series": ["Binding of Cl⁻, to give M(III) with 2 × chloride, at a net charge of +1", "Binding of L, with a charge of −1, to give Bi(III) with 2 × L, at a net charge of +1", "Binding of Cl⁻, to give Bi(III) with n × chloride, at a net charge of +3 − n"], "method": {"solvent": "There are two models of the water, both inside a continuum. The fuller one gives each solute 12 explicit outer waters, beyond any that are bound to its centre. The other has no outer waters. The continuum has no hydrogen bonds, and hydrates small or highly charged ions too weakly, so without outer waters a reaction that neutralises charge is often too favourable by many powers of ten.", "structures": "The learned potential OrbMol-v2, with a cheap continuum and corrections from DFT, searched the number of bound waters, the donors, the protons' places, the shape and the conformation. The lowest forms were then relaxed in B3LYP-D4 by PySCF, in C-PCM water with SMD's radii, with def2-SVP on H to F, def2-TZVP on heavier atoms (less the main groups' f functions), and diffuse functions on N, chalcogens and halogens. They were ranked by their free energy in ωB97M-V, the main method, less 8 kJ/mol for each bound water, which is our estimate of its gain from outer waters. The lowest was given outer waters, as were any close second and any likely form with one or two more bound waters, which may last only among outer ones. The lowest of those was then taken, by that method and the potential's vibrations, or by DFT's own where those were in doubt. It's used in every method. The model with no outer waters uses the form from which that cluster was begun, which needn't be its own lowest. Except under its clusters, a species is described below as it is with no outer waters.", "outer_waters": "The learned potential searched about 250 arrangements of the outer waters on that form, and B3LYP-D4 relaxed the whole of the likeliest cluster in which the solute keeps its protons and ligands. Its vibrations are from one-sided differences of DFT's forces, less the potential's estimate of their anharmonic error. A solute X has the chemical potential of X(H₂O)₁₂, less that of (H₂O)₁₂ at a twelfth of the liquid's concentration. One minimum so stands for the liquid's many arrangements. Bound waters may come off as it relaxes, which leaves more than 12 outer ones, and those further ones are subtracted at water's own chemical potential. The solute's conformation isn't searched again among the waters, so it may keep an inner hydrogen bond that they would really open. A free ligand, or an ion with only water's ligands, usually has the mean of two or three independent searches. Any CCSD(T) value with outer waters is ωB97M-V's, plus what CCSD(T) changes in the reaction without them, in which each proton is for this counted as H₃O⁺ less H₂O. There is none if a species has another form among the waters.", "free_energies": "All methods share the terms for nuclear motion: a rigid rotor with B3LYP-D4's unscaled harmonic vibrations, from differences of its forces, with Grimme's free-rotor entropy for modes under about 100 cm⁻¹. Small imaginary wavenumbers, which waters' nearly free turns often give, count as real. The terms include the spin's multiplicity and the symmetry number, which for a complex and its clusters is that of its donors on the nearest ideal polyhedron, halved if it's chiral and its ligand isn't. A linear complex has the whole molecule's, if that is larger. Other forms, conformers and orbital degeneracy aren't counted. Solutes are at 1 mol/L, and water is the pure liquid.", "energies": "Final energies are single points by PySCF, in the def2-TZVPD basis with density fitting, in SMD's continuum of water at 25 °C, with SMD18's radii for Br and I and at least 2 Å for each metal. Elements past Kr have def2's scalar-relativistic core potentials, and there is no other relativity, no spin–orbit coupling and no counterpoise correction. The second continuum is C-PCM, with 1.2 times the van der Waals radii (1.32 Å for H, and at least 2.4 Å for metals) and no surface tensions. The values in a vacuum are on the same structures. There most ions with two or more negative charges don't bind their last electrons, which only the basis holds in. CCSD(T) is a composite estimate of its basis limit in a vacuum, with ωB97M-V's solvation energy added: Hartree–Fock in quadruple zeta, MP2's correlation extrapolated from triple and quadruple zeta (both by PySCF), and Psi4's DLPNO-CCSD(T) less its local MP2 in triple zeta, with its normal cut-offs, but for a tight one on pairs and looser ones on triples. The bases are jun-cc-pV(n+d)Z for H, B to F and Al to Cl, cc-pwCVnZ for the d block, and aug-cc-pwCVnZ less its highest diffuse shell for the heavier p block, with core potentials from Cu on. The d block's outer cores and the heavier p block's d shells are correlated, and other cores are frozen. On 14 small reactions of ours, the local approximation was 0.014 eV (0.6% of their mean size) from canonical CCSD(T) on average, and at most 0.04 eV (3%), and bound every complex a little too weakly.", "water": "With outer waters, a water molecule's chemical potential is the step from (H₂O)₁₂ to (H₂O)₁₃, by the means of about 16 searches of each. Without them, it's that of one molecule in the continuum, at 55.34 mol/L.", "properties": "Charges, spins and Wiberg's bond orders are of ωB97M-V's orbitals in SMD, in intrinsic atomic orbitals that are built on the free atoms' Hartree–Fock orbitals. The frontier levels are that calculation's too, where the lowest empty one is often a diffuse state, and the dipole is about the centre of mass.", "tests": "Of 464 species that were searched again with twice the starts, 13 came out over 14 kJ/mol lower with outer waters, which is 2.5 powers of ten in a constant, and 13 as much higher. The largest fall was 25 kJ/mol. Of 925 searches of outer waters on ions that had several, 1 ended over 25 kJ/mol above their middle one, or the lower of two. Such a stray is left out, but wouldn't be noticed in a complex with a ligand, which nearly always has only one. In 189 reactions with no outer waters, ωB97M-V/def2-QZVPPD was 2.9 kJ/mol from the main method on average (4.2% of their free energies' mean size). In 189 reactions with no outer waters, ωB97M-V by Psi4 was 0.9 kJ/mol from the main method on average (1.3% of their free energies' mean size).", "runs": "The runs below include those on rival forms, whose warnings needn't apply to the forms that are used."}, "results": [{"model": "with 12 outer waters", "equation": "[BiCl(H₂O)₇]²⁺ + Cl⁻ ⇌ [BiCl₂(H₂O)₆]⁺ + H₂O", "known_error": "Against 553 binding constants that were measured, or follow from measured constants, ωB97M-V's values with 12 outer waters were 2.5 powers of ten off on average (50% of their mean size), with a mean error of +1.8. The other methods' average misses were: PBE0-D3(BJ) 3.3, r²SCAN-D4 2.9, CCSD(T) 2.5 (on 131). Between like-charged cases that differ only in the ion or the ligand, the 2741 changes were off by 67% of their measured mean size, and 92% of the 1754 of a power of ten or more had the right sign. Within one oxidation state, the 2708 changes were off by 67% of their measured mean size, and 92% of the 1736 of a power of ten or more had the right sign. The check of ωB97M-V, whose marks were 2 powers of ten, 50% and 85%, was missed. For the 270 with a ligand that we class, like this one, as binding by one donor, the mean error was +0.3, with a standard deviation of 1.9. For the 137 with this case's charges, the mean error was +1.3, with a standard deviation of 2.0. For the 3 with this ion, the mean error was +3.4. For the 39 with this ligand, the mean error was −1.0, with a standard deviation of 2.0.", "scatter": "Independent searches of one solute's outer waters scatter by about 6 kJ/mol, which here is a standard deviation of about 1.5 in the value.", "log₁₀ K of binding": {"ωB97M-V": 0.0, "PBE0-D3(BJ)": -0.4, "r²SCAN-D4": -0.6, "CCSD(T)": 2.2}, "agreement": "The 4 methods differ in sign, and span 2.8. They share the structures and the model of the water, whose errors aren't in that spread."}, {"model": "with no outer waters", "equation": "[BiCl(H₂O)₇]²⁺ + Cl⁻ ⇌ [BiCl₂(H₂O)₆]⁺ + H₂O", "known_error": "Against 553 binding constants that were measured, or follow from measured constants, ωB97M-V's values with no outer waters were 9.3 powers of ten off on average (185% of their mean size), with a mean error of +9.3. The other methods' average misses were: PBE0-D3(BJ) 10.0, r²SCAN-D4 10.1, LC-ωPBE-D3(BJ) 10.4, CCSD(T) 9.1 (on 188). Between like-charged cases that differ only in the ion or the ligand, the 2741 changes were off by 121% of their measured mean size, and 93% of the 1754 of a power of ten or more had the right sign. Within one oxidation state, the 2708 changes were off by 120% of their measured mean size, and 93% of the 1736 of a power of ten or more had the right sign. The check of ωB97M-V, whose marks were 2 powers of ten, 50% and 85%, was missed. For the 270 with a ligand that we class, like this one, as binding by one donor, the mean error was +6.9, with a standard deviation of 5.1. For the 137 with this case's charges, the mean error was +7.7, with a standard deviation of 4.2. For the 3 with this ion, the mean error was +9.9. For the 39 with this ligand, the mean error was +8.3, with a standard deviation of 4.2.", "log₁₀ K of binding": {"ωB97M-V": 8.8, "PBE0-D3(BJ)": 9.7, "r²SCAN-D4": 9.5, "LC-ωPBE-D3(BJ)": 9.1, "CCSD(T)": 10.9}, "agreement": "The 5 methods agree in sign, and span 2.1, or 24% of ωB97M-V's value. They share the structures and the model of the water, whose errors aren't in that spread.", "in_another_continuum": {"ωB97M-V in C-PCM": 10.2}}], "free_energy's_parts_kJ_per_mol": {"ωB97M-V energy in a vacuum": -861.3, "ωB97M-V SMD solvation": 810.8, "B3LYP-D4 nuclear motion, with spin and symmetry": 0.1, "total with no outer waters": -50.4, "ωB97M-V change to the model with outer waters": 50.2, "total with 12 outer waters": -0.3}, "species": [{"species": "[BiCl(H₂O)₇]²⁺", "spin": "singlet", "coordination_number": 8, "shape": "dodecahedral", "bonds_to_the_centre": [{"donor": "Cl", "B3LYP-D4_lengths_Å": [2.633], "ωB97M-V_bond_orders": [0.6]}, {"donor": "H₂O", "B3LYP-D4_lengths_Å": [2.503, 2.525, 2.538, 2.539, 2.551, 2.644, 2.683], "ωB97M-V_bond_orders": [0.24, 0.23, 0.22, 0.22, 0.21, 0.17, 0.15]}], "ωB97M-V_charges_e": {"Bi": 1.72, "Cl": -0.59, "H₂O, on average": 0.13}, "most_positive_proton": {"on": "O", "ωB97M-V_charge_e": 0.434, "B3LYP-D4_bond_length_Å": 0.972}, "ωB97M-V_levels_eV": {"highest filled": -10.379, "lowest empty": 0.404}, "ωB97M-V_dipole_D": 10.78, "ωB97M-V_SMD_solvation_energy_kJ_per_mol": -947.1, "CCSD_T1_diagnostic": 0.0113, "B3LYP-D4_zero_point_energy_kJ_per_mol": 441.7, "symmetry_number": 1, "searched": {"relaxations by the learned potential": 264, "constitutions ranked by DFT": 10, "forms that DFT began to relax": 12}, "other_forms": [{"form": "[BiCl(H₂O)₆]²⁺", "spin": "singlet", "shape": "pentagonal bipyramidal", "donors": {"Cl": 1, "H₂O": 6}, "free_energy_above_it_with_no_outer_waters_kJ_per_mol": {"ωB97M-V": 12.3, "PBE0-D3(BJ)": 9.2, "r²SCAN-D4": 14.0, "LC-ωPBE-D3(BJ)": 8.1}}, {"form": "[BiCl(H₂O)₅]²⁺", "spin": "singlet", "shape": "pentagonal pyramidal", "donors": {"Cl": 1, "H₂O": 5}, "free_energy_above_it_with_no_outer_waters_kJ_per_mol": {"ωB97M-V": 9.3, "PBE0-D3(BJ)": 8.9, "r²SCAN-D4": 15.6, "LC-ωPBE-D3(BJ)": 3.5}}], "its_clusters_with_outer_waters": [{"hydrogen_bonds_given_to_the_outer_waters": 13, "hydrogen_bonds_taken_from_them": 7, "ωB97M-V_charge_on_them_e": 0.52, "B3LYP-D4_bonds_to_the_centre_Å": {"Cl": [2.774], "H₂O": [2.463, 2.497, 2.512, 2.539, 2.581, 2.689, 2.69]}, "ωB97M-V_chemical_potential_less_that_with_no_outer_waters_kJ_per_mol": -4.0}]}, {"species": "Cl⁻", "spin": "singlet", "ωB97M-V_most_negative_donor's_charge_e": -1.0, "ωB97M-V_levels_eV": {"highest filled": -8.9, "lowest empty": 2.17}, "ωB97M-V_dipole_D": 0.0, "ωB97M-V_SMD_solvation_energy_kJ_per_mol": -269.7, "CCSD_T1_diagnostic": 0.0066, "B3LYP-D4_zero_point_energy_kJ_per_mol": 0.0, "symmetry_number": 1, "its_clusters_with_outer_waters": [{"hydrogen_bonds_given_to_the_outer_waters": 0, "hydrogen_bonds_taken_from_them": 4, "ωB97M-V_charge_on_them_e": -0.25, "ωB97M-V_chemical_potential_less_that_with_no_outer_waters_kJ_per_mol": -32.2}, {"hydrogen_bonds_given_to_the_outer_waters": 0, "hydrogen_bonds_taken_from_them": 4, "ωB97M-V_charge_on_them_e": -0.27, "ωB97M-V_chemical_potential_less_that_with_no_outer_waters_kJ_per_mol": -30.5}, {"hydrogen_bonds_given_to_the_outer_waters": 0, "hydrogen_bonds_taken_from_them": 4, "ωB97M-V_charge_on_them_e": -0.26, "ωB97M-V_chemical_potential_less_that_with_no_outer_waters_kJ_per_mol": -31.9}]}, {"species": "[BiCl₂(H₂O)₆]⁺", "spin": "singlet", "coordination_number": 8, "shape": "dodecahedral", "bonds_to_the_centre": [{"donor": "Cl", "B3LYP-D4_lengths_Å": [2.639, 2.64], "ωB97M-V_bond_orders": [0.58, 0.58]}, {"donor": "H₂O", "B3LYP-D4_lengths_Å": [2.549, 2.552, 2.658, 2.666, 2.718, 2.729], "ωB97M-V_bond_orders": [0.21, 0.21, 0.16, 0.15, 0.13, 0.13]}], "ωB97M-V_charges_e": {"Bi": 1.58, "Cl, on average": -0.6, "H₂O, on average": 0.1}, "most_positive_proton": {"on": "O", "ωB97M-V_charge_e": 0.429, "B3LYP-D4_bond_length_Å": 0.972}, "ωB97M-V_levels_eV": {"highest filled": -9.9, "lowest empty": 0.467}, "ωB97M-V_dipole_D": 13.73, "ωB97M-V_SMD_solvation_energy_kJ_per_mol": -375.2, "CCSD_T1_diagnostic": 0.0112, "B3LYP-D4_zero_point_energy_kJ_per_mol": 381.4, "symmetry_number": 1.0, "searched": {"relaxations by the learned potential": 264, "constitutions ranked by DFT": 18, "forms that DFT began to relax": 9}, "other_forms": [{"form": "[BiCl₂(H₂O)₄]⁺", "spin": "singlet", "shape": "pentagonal pyramidal", "donors": {"Cl": 2, "H₂O": 4}, "free_energy_above_it_with_no_outer_waters_kJ_per_mol": {"ωB97M-V": -5.1, "PBE0-D3(BJ)": -7.7, "r²SCAN-D4": 0.7, "LC-ωPBE-D3(BJ)": -12.1}}, {"form": "[BiCl₂(H₂O)₃]⁺", "spin": "singlet", "shape": "square pyramidal", "donors": {"Cl": 2, "H₂O": 3}, "free_energy_above_it_with_no_outer_waters_kJ_per_mol": {"ωB97M-V": -3.4, "PBE0-D3(BJ)": -8.8, "r²SCAN-D4": 3.9, "LC-ωPBE-D3(BJ)": -14.3}}], "B3LYP-D4_harmonic_wavenumbers_cm⁻¹": "25i 25 48 56 66 76 78 83 91 98 100 105 115 120 127 143 160 169 171 176 184 198 218 221 222 230 267 343 358 363 370 420 424 441 450 521 536 592 603 1557 1559 1563 1566 1577 1578 3711 3712 3751 3752 3752 3754 3805 3807 3831 3832 3833 3834", "B3LYP-D4_atoms_Å": "Bi 0.000 0.000 0.000; Cl -0.846 0.090 -2.499; Cl -1.762 -1.782 0.832; O 0.830 2.532 0.086; O 1.904 -0.743 1.700; O -1.999 1.574 0.198; O 1.090 -2.164 -0.791; O -0.458 1.063 2.471; O 2.426 0.262 -1.197; H -2.066 1.729 1.157; H 0.069 3.127 -0.016; H 2.164 -1.664 1.535; H 0.570 -2.683 -1.427; H 0.314 1.575 2.761; H 3.057 0.674 -0.585; H -0.592 0.396 3.164; H -2.854 1.197 -0.069; H 1.542 -0.740 2.601; H 1.394 2.710 -0.685; H 2.410 0.846 -1.972; H 1.872 -1.854 -1.282", "forms_compared_with_outer_waters": {"about": "Each is from its own search, and as DFT left it. Their free energies are by ωB97M-V and the learned potential's vibrations, and are unsure by about 10 kJ/mol. ", "forms": [{"form": "[BiCl₂(H₂O)₆]⁺", "spin": "singlet", "shape": "square antiprismatic", "donors": {"Cl": 2, "H₂O": 6}, "free_energy_kJ_per_mol": 0}, {"form": "[BiCl₂(H₂O)₄]⁺", "spin": "singlet", "shape": "pentagonal pyramidal", "donors": {"Cl": 2, "H₂O": 4}, "free_energy_kJ_per_mol": 25}]}, "its_clusters_with_outer_waters": [{"hydrogen_bonds_given_to_the_outer_waters": 12, "hydrogen_bonds_taken_from_them": 8, "ωB97M-V_charge_on_them_e": 0.39, "B3LYP-D4_bonds_to_the_centre_Å": {"Cl": [2.753, 2.829], "H₂O": [2.421, 2.562, 2.617, 2.634, 2.671, 2.671]}, "ωB97M-V_chemical_potential_less_that_with_no_outer_waters_kJ_per_mol": 5.5}], "the_first_cluster's_B3LYP-D4_atoms_Å": "Bi 0.000 0.000 0.000; Cl -0.443 0.382 -2.768; Cl -1.207 -2.125 1.266; O 0.021 2.629 -0.166; O 1.910 -0.715 1.725; O -2.385 0.298 -0.288; O 1.041 -2.084 -1.068; O -0.465 1.142 2.308; O 2.364 0.876 -0.883; H -2.987 0.240 0.501; H -0.838 3.114 -0.092; H 2.234 -1.622 1.487; H 0.359 -2.498 -1.654; H 0.241 1.826 2.414; H 2.889 1.181 -0.100; H -0.309 0.479 3.023; H -2.693 1.046 -0.863; H 1.480 -0.823 2.600; H 0.447 2.904 -1.012; H 2.199 1.673 -1.441; H 1.800 -1.829 -1.658; O 0.146 -0.993 3.883; H -0.417 -1.645 3.420; H 0.081 -1.187 4.830; O 3.245 -1.215 -2.348; H 3.162 -1.009 -3.291; H 3.062 -0.364 -1.877; O 1.484 2.968 -2.425; H 1.016 2.507 -3.140; H 1.953 3.739 -2.828; O -2.356 3.916 0.202; H -2.331 4.877 0.323; H -2.600 3.528 1.080; O 3.576 1.461 1.494; H 3.107 0.630 1.735; H 2.949 2.161 1.781; O -2.792 2.538 2.516; H -1.922 2.064 2.537; H -2.870 2.995 3.366; O -4.050 0.197 1.837; H -3.729 1.041 2.233; H -3.710 -0.501 2.418; O 1.422 3.111 2.083; H 0.981 3.137 1.196; H 1.310 3.991 2.473; O 2.803 5.093 -3.521; H 3.761 5.051 -3.372; H 2.535 5.946 -3.145; O -3.055 2.337 -1.939; H -2.834 3.039 -1.286; H -2.249 2.214 -2.470; O -0.997 -2.786 -2.737; H -1.025 -1.845 -3.005; H -0.769 -3.269 -3.546; O 2.491 -3.244 0.930; H 1.944 -3.022 0.140; H 3.381 -3.410 0.584"}], "run_times": ["a search by a learned potential (OrbMol-v2, with a cheap continuum), with single points by B3LYP-D4 in C-PCM water in PySCF, 3 runs (3 to 18 atoms): 18 to 121 s each on 8 vCPUs (AMD EPYC, Intel Xeon).", "relaxation of the likeliest forms by B3LYP-D4 in C-PCM water, in PySCF, 5 runs (17 to 23 atoms): 115 to 1,132 s each on 8 vCPUs (AMD EPYC, Intel Xeon).", "a search by a learned potential (OrbMol-v2, with a cheap continuum), with single points and forces by B3LYP-D4 in C-PCM water in PySCF, 2 runs (21 to 23 atoms): 292 to 371 s each on 8 vCPUs (AMD EPYC).", "relaxation of the likeliest forms by B3LYP-D4 in C-PCM water, in PySCF (3 atoms): 17 s on 4 vCPUs (AMD EPYC).", "vibrations by B3LYP-D4 in C-PCM water, in PySCF (3 atoms): 5 s on 4 vCPUs (AMD EPYC).", "def2-TZVPD single points in PySCF, in four functionals in SMD water, and in ωB97M-V also in C-PCM and a vacuum, 16 runs (1 to 23 atoms): 9 to 659 s each on 4 vCPUs (AMD EPYC, Intel Xeon).", "vibrations by B3LYP-D4 in C-PCM water, in PySCF, 6 runs (12 to 23 atoms): 97 to 933 s each on 16 vCPUs (AMD EPYC, Intel Xeon).", "a search of outer waters by a learned potential (OrbMol-v2, with a cheap continuum), 6 runs (37 to 59 atoms): 419 to 1,248 s each on 32 vCPUs (AMD EPYC).", "relaxation with outer waters by B3LYP-D4 in C-PCM water, in PySCF, 6 runs (37 to 59 atoms): 310 to 937 s each on 16 vCPUs (AMD EPYC, Intel Xeon).", "vibrations with outer waters by B3LYP-D4 in C-PCM water, in PySCF, 9 runs (37 to 59 atoms): 642 to 3,346 s each on 32 vCPUs (AMD EPYC, Intel Xeon).", "def2-TZVPD single points in PySCF, in three functionals in SMD water, 2 runs (57 to 59 atoms): 739 to 929 s each on 32 vCPUs (AMD EPYC).", "single point by B3LYP-D4 in C-PCM water, in PySCF (1 atoms): 11 s on 4 vCPUs (AMD EPYC).", "def2-TZVPD single points in PySCF, in three functionals in SMD water, 3 runs (37 atoms): 535 to 639 s each on 8 vCPUs (AMD EPYC, Intel Xeon).", "def2-TZVPD single points in PySCF, in three functionals in SMD water (51 atoms): 846 s on 16 vCPUs (AMD EPYC)."]}